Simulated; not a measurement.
{"formula": "Cs3Lu2Cl9", "space_group": "R-3c", "property": "lattice thermal conductivity", "of": {"temperature_K": 600}, "method": {"name": "the phonons' Boltzmann equation with three-phonon, four-phonon and isotope scattering, and wave-like tunnelling between branches, on forces from r²SCAN+rVV10", "program": "The DFT code, phono3py 4.13 and FourPhonon 1.3, with our own scripts for the force constants", "known_error": "In our tests near 300 K, some in PBEsol, crystals that were too anharmonic for this method or had imaginary modes came out at 0.3 to 4 times the measured value."}, "notes": ["The crystal is taken as perfectly ordered, and any mixing of its elements on one kind of site, as in a solid solution, would usually lower the conductivity, and greatly if their masses differ widely.", "An element's sites are numbered in the order in which the structure lists them.", "Wavevectors q are in the reciprocal axes of the conventional cell.", "The remaining notes are on the crystal's structure and ground state.", "The gap of a halide in r²SCAN+rVV10 is typically 25 to 35% too narrow, by our tests."], "caution": "Some of these results are doubtful; see the notes after them.", "structure": {"cell": {"a": 12.796, "c": 18.019}, "sites": [["Cs", "18e", 0.3387, 0, 0.25], ["Lu", "12c", 0, 0, 0.1491], ["Cl", "18e", 0.8456, 0, 0.25], ["Cl", "36f", 0.0052, 0.1758, 0.4142]], "relaxed_in": "r²SCAN+rVV10", "starting_structure": "a calculated one from the Open Quantum Materials Database"}, "values": {"conductivity_W_per_m_K": null}, "ground_state": {"method": "r²SCAN+rVV10", "program": "dft", "energy_above_hull_meV_per_atom": 0, "magnetic_order": "none"}, "notes_on_the_results": {"notes": ["The conductivity isn't settled, since in displacements as large as thermal motion's at 600 K the cubic forces are 33.2% of the harmonic ones, and we trust force constants of the lattice at rest only up to 30%. The fitted force constants give no imaginary phonon.", "Its phonons' widths are on average 14.7% of their frequencies, where we trust this perturbation theory only up to 8%. Without four-phonon scattering, whose calculated rates are unsure once they are so high, the mean width would be 8.2%. The solution itself came to 0.28 W/(m K), as a mean over directions. That and the figures below may be far off, and count as no values. In our tests, crystals that were too anharmonic mostly came out at 0.4 to 0.9 times their measured conductivities, but CuI at 4 times. The force constants were fitted to the forces in 50 randomly displaced supercells, with Born charges found by perturbation theory with r²SCAN.", "The conductivity is the same in every direction, to within 0.1%.", "The heat capacity is 1.35 MJ/(m³ K). In displacements as large as classical thermal motion's, the cubic forces are 33% of the harmonic ones. The strongest bonds set that figure, which says little of a loosely held atom. Over all the modes, most of which carry little heat, the phonons' widths are on average 14.7% of their frequencies, and would be 8.2% without four-phonon scattering. Four-phonon collisions make 22% of the scattering of those that carry the heat.", "Half of the heat is carried by phonons below 22 cm⁻¹, and nine tenths below 63, in a spectrum that reaches 300 and whose widest gap runs from 153 to 186. Half is carried by free paths of over 4.9 nm, in modes that hold 0.61% of the heat capacity. Half is carried by phonons that are faster than 1.5 km/s, and half by those that live longer than 2.8 ps. These medians follow whichever modes still carry the heat, so more scattering can raise them.", "By frequency, in steps of 20 cm⁻¹ from zero, the shares of the heat are 44, 41, 5, 2, 2, 2, 0 and 0%, with 5% above 160. By branch, counted from the lowest at each wavevector, the first 6 carry 21, 25, 29, 5, 3 and 1%, and the other 78 together 16%.", "These are the 8 modes with the largest shares of the heat on this mesh of 225 wavevectors, each with its number of equivalent wavevectors, its frequency, speed and lifetime, and their joint share: branch 3 at q = (1/5, 0, 0), ×6, 17 cm⁻¹, 2.8 km/s, 9.8 ps, 11.3%; branch 2 at q = (1/5, 0, 0), ×6, 10 cm⁻¹, 1.6 km/s, 14 ps, 5.3%; branch 1 at q = (1/5, 0, 0), ×6, 8 cm⁻¹, 1.3 km/s, 12 ps, 3.4%; branch 3 at q = (0, 1/5, 1/3), ×6, 22 cm⁻¹, 2.4 km/s, 3.4 ps, 2.8%; branch 3 at q = (1/5, 0, 1/3), ×6, 22 cm⁻¹, 2.5 km/s, 3.3 ps, 2.8%; branch 2 at q = (1/5, 0, 1/3), ×6, 14 cm⁻¹, 1.6 km/s, 7.8 ps, 2.7%; branch 2 at q = (0, 1/5, 1/3), ×6, 14 cm⁻¹, 1.6 km/s, 7.8 ps, 2.7%; branch 3 at q = (1/5, 1/5, 1/3), ×12, 31 cm⁻¹, 2.3 km/s, 2.1 ps, 2.5%. The modes nearest Γ also stand for the longer waves that the mesh misses, so their shares, and those of the lowest frequencies, depend on the mesh. The four-phonon rates are sampled at random, so the lifetime and share of a mode that is scattered mostly that way can be far off.", "It would be 18% higher without four-phonon scattering, the same with one isotope of each element, and the same by relaxation times. Tunnelling between modes gives 48% of it, or 0.14 W/(m K), which is left out of the shares of the heat above. Our own correction for the longest sound waves, which phono3py's mesh samples poorly, gives 9% of the conductivity. In grains of 100 nm, whose walls scatter every phonon, it is 0.27 W/(m K), or 96% as much. That includes 0.14 W/(m K) of tunnelling, which was calculated again with the walls' scattering added to the modes' widths. Of the heat in those grains, tunnelling aside, half is carried below 23 cm⁻¹ and nine tenths below 70, and the lowest three branches carry 72%. With tunnelling, the conductivity within such a grain is 0.27 W/(m K) along a, 0.27 along b and 0.27 along c. Tunnelling isn't calculated again for the mean values without four-phonon scattering and with one isotope of each element, but is held at 0.14 W/(m K).", "By the fitted force constants, the lowest optical mode at Γ is 35 cm⁻¹, moving the atoms mostly along c, with 50% of its kinetic energy on Lu, 27% on Cs and 23% on Cl (12% on Cl2 and 11% on Cl1); and the lowest mode of the waves that double the cell, at q = (1/2, 0, 1/2), is 26 cm⁻¹, with 38% of its kinetic energy on Cs, 35% on Lu and 27% on Cl (17% on Cl2). Under 40 cm⁻¹ the fit can be off by tens of cm⁻¹, and can hide a weak instability. A mode can be low because its atoms are heavy, so these shares needn't show which atom is held most loosely.", "At 600 K its phonons are strongly damped. Heat then also shifts their frequencies, which is left out, and can change the value by a third or more.", "A separate calculation of its harmonic spectrum, by frozen waves, found no imaginary mode at its own wavevectors."]}, "run_times": {"this_property": ["Drawing of randomly displaced supercells: 3 s on 4 vCPUs (AMD EPYC).", "r²SCAN+rVV10 single point, 54 runs: from 10 s (84 atoms, 1 k-point) to 67 s (140 atoms, 4 k-points) on 16 vCPUs, summing to 25 min.", "r²SCAN DFPT permittivity and Born charges with their ground state (28 atoms, 3×3×3 k-mesh, further k-points of its own for the field's response): 25 s on 16 vCPUs (AMD EPYC).", "phono3py and FourPhonon, phonon Boltzmann transport with three-phonon scattering and randomly sampled four-phonon processes, after a fit of force constants to given forces (28 atoms, 225 three-phonon q-points): 6.3 min on 16 vCPUs (AMD EPYC).", "Together these used 8.4 vCPU-hours."]}}